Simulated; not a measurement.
{"formula": "Zn2(AsO4)(OH)", "space_group": "P-1", "property": "Bader charges", "method": {"name": "r²SCAN, with Bader's analysis of the density", "program": "our DFT code", "known_error": "In our tests on over 100 crystals, our DFT code's and VASP's mean charges of an element differed by 0.01 e in the median, and by about 0.3 e at most, in perchlorates, where our DFT code's match a calculation with all the electrons."}, "notes": ["A Bader charge is not an oxidation state: in a salt it's usually smaller, and in an alloy it also counts how the atoms share the space.", "Our own script averages the atoms' charges, and gives any maximum of the density on a bond between two like atoms of a non-metal or metalloid to those atoms.", "The remaining notes are on the crystal's structure and ground state.", "The gap in r²SCAN is typically 20 to 30% too narrow, by our tests."], "structure": {"cell": {"a": 5.623, "b": 5.815, "c": 6.728, "alpha": 76.57, "beta": 75.97, "gamma": 87.93}, "sites": [["Zn", "2i", 0.0217, 0.2339, 0.3127], ["Zn", "2i", 0.3929, 0.7499, 0.9996], ["H", "2i", 0.4261, 0.4046, 0.3121], ["As", "2i", 0.1687, 0.2539, 0.7748], ["O", "2i", 0.045, 0.7523, 0.996], ["O", "2i", 0.0553, 0.1115, 0.6242], ["O", "2i", 0.2384, 0.5349, 0.6414], ["O", "2i", 0.3526, 0.3906, 0.1983], ["O", "2i", 0.4231, 0.1171, 0.8332]], "relaxed_in": "r²SCAN", "starting_structure": "a measured one from the Crystallography Open Database"}, "values": {"mean_charges_e": {"Zn": 1.4, "H": 0.61, "As": 2.83, "O": -1.25}, "mean_basin_volumes_Å3": {"Zn": 10.1, "H": 2.1, "As": 7.5, "O": 14.6}}, "ground_state": {"method": "r²SCAN", "program": "our DFT code", "energy_above_hull_meV_per_atom": 0, "magnetic_order": "none"}, "run_times": {"this_property": ["Our DFT code, r²SCAN single point with Bader charges (18 atoms, 200 k-points): 15 s on 16 vCPUs (AMD EPYC)."]}}